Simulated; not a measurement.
{"formula": "Ni8Ge2As", "space_group": "C2/m", "property": "Bader charges", "method": {"name": "r²SCAN, with Bader's analysis of the density", "program": "our DFT code", "known_error": "In our tests on over 100 crystals, our DFT code's and VASP's mean charges of an element differed by 0.01 e in the median, and by about 0.3 e at most, in perchlorates, where our DFT code's match a calculation with all the electrons."}, "notes": ["Sites are numbered by element in the order of the structure's list, and are given only where an element's atoms differ by 0.05 e or more.", "A Bader charge is not an oxidation state: in a salt it's usually smaller, and in an alloy it also counts how the atoms share the space.", "Our own script averages the atoms' charges, and gives any maximum of the density on a bond between two like atoms of a non-metal or metalloid to those atoms.", "Electrons between the atoms, as in an electride, count as an atom's unless the density has a maximum there."], "structure": {"cell": {"a": 12.89, "b": 3.814, "c": 5.563, "beta": 111.56}, "sites": [["Ni", "4i", 0.0962, 0, 0.4449], ["Ni", "4i", 0.1667, 0, 0.9311], ["Ni", "4i", 0.3163, 0, 0.7462], ["Ni", "4i", 0.4763, 0, 0.2313], ["Ge", "4i", 0.3142, 0, 0.3257], ["As", "2a", 0, 0, 0]], "relaxed_in": "r²SCAN", "starting_structure": "a calculated one from the Alexandria database"}, "values": {"mean_charges_e": {"Ni": -0.01, "Ge": 0.13, "As": -0.2}, "charges_of_unlike_sites_e": {"Ni1": -0.03, "Ni2": -0.05, "Ni3": 0.03, "Ni4": 0.02}, "mean_basin_volumes_Å3": {"Ni": 11.0, "Ge": 12.6, "As": 13.9}}, "ground_state": {"method": "r²SCAN", "program": "our DFT code", "energy_above_hull_meV_per_atom": 73, "magnetic_order": "none"}, "run_times": {"this_property": ["Our DFT code, r²SCAN single point with Bader charges (11 atoms, 800 k-points): 32 s on 16 vCPUs (AMD EPYC)."]}}